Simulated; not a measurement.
{"formula": "Rb4B9Se9", "space_group": "P-1", "property": "band gap", "method": {"name": "HSE06, without phonons or spin–orbit coupling, but for the values that name the coupling", "program": "dft", "known_error": "In our tests on 150 semiconductors to which it gave 1 to 4 eV, HSE06 missed the measured gap by 0.3 eV on average, and was up to about 1 eV too narrow in ionic ones."}, "notes": ["Coordinates of k are in the reciprocal axes of the conventional cell."], "structure": {"cell": {"a": 10.497, "b": 10.639, "c": 11.035, "alpha": 91.17, "beta": 104.54, "gamma": 109.55}, "sites": [["Rb", "2i", 0.1129, 0.3743, 0.1325], ["Rb", "2i", 0.1387, 0.0033, 0.3661], ["Rb", "2i", 0.2521, 0.63, 0.4751], ["Rb", "2i", 0.3277, 0.3845, 0.7474], ["B", "2i", 0.1357, 0.8206, 0.6853], ["B", "2i", 0.165, 0.76, 0.143], ["B", "2i", 0.3373, 0.9673, 0.0167], ["B", "2i", 0.3737, 0.8617, 0.9147], ["B", "2i", 0.3793, 0.0242, 0.8765], ["B", "2i", 0.4231, 0.2574, 0.254], ["B", "2i", 0.4398, 0.8687, 0.0806], ["B", "2i", 0.4519, 0.1347, 0.0202], ["B", "2i", 0.4891, 0.0377, 0.1444], ["Se", "2i", 0.0147, 0.6504, 0.2035], ["Se", "2i", 0.0231, 0.2594, 0.4559], ["Se", "2i", 0.1486, 0.9123, 0.0494], ["Se", "2i", 0.2174, 0.7104, 0.7997], ["Se", "2i", 0.2253, 0.0195, 0.7238], ["Se", "2i", 0.3426, 0.7218, 0.1716], ["Se", "2i", 0.4024, 0.376, 0.3722], ["Se", "2i", 0.4035, 0.29, 0.0742], ["Se", "2i", 0.472, 0.1001, 0.3092]], "relaxed_in": "r²SCAN", "starting_structure": "a measured one from the Crystallography Open Database"}, "values": {"band_gap_eV": 3.18, "gap_type": "indirect", "valence_top_at": "zone-boundary point k = (0, 0.5, 0)", "conduction_bottom_at": "Γ", "least_direct_gap_eV": 3.28, "least_direct_gap_at": "Γ", "band_gap_with_spin_orbit_eV": 3.18}, "ground_state": {"method": "r²SCAN", "program": "dft", "energy_above_hull_meV_per_atom": 0, "band_gap_eV": 2.67, "magnetic_order": "none"}, "notes_on_the_results": {"notes": ["Spin–orbit coupling doesn't change the gap in r²SCAN on this structure, and so is taken not to change HSE06's."]}, "run_times": {"this_property": ["HSE06 single point with band energies (44 atoms, 8 k-points, bands at 4 k-points): 56 s on 32 vCPUs (AMD EPYC).", "r²SCAN+SOC single point with band energies (44 atoms, 12 k-points, with a search for the band edges over many further k-points): 77 s on 16 vCPUs (AMD EPYC).", "Together these used 50 vCPU-minutes.", "Of these, the runs added for a study of the band edges with spin–orbit coupling (methods run: r²SCAN+SOC) used 21 vCPU-minutes.", "A calculation may also rest on runs that weren't added for it."]}}